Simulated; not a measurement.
{"formula": "ZnGa5Sn", "space_group": "P4/mmm", "property": "Bader charges", "method": {"name": "r²SCAN, with Bader's analysis of the density", "program": "our DFT code", "known_error": "In our tests on over 100 crystals, our DFT code's and VASP's mean charges of an element differed by 0.01 e in the median, and by about 0.3 e at most, in perchlorates, where our DFT code's match a calculation with all the electrons."}, "notes": ["A Bader charge is not an oxidation state: in a salt it's usually smaller, and in an alloy it also counts how the atoms share the space.", "Our own script averages the atoms' charges, and gives any maximum of the density on a bond between two like atoms of a non-metal or metalloid to those atoms.", "Electrons between the atoms, as in an electride, count as an atom's unless the density has a maximum there.", "The values leave out spin–orbit coupling.", "The remaining notes are on the crystal's structure and ground state.", "r²SCAN puts grey tin, the reference for Sn, about 0.1 eV per atom too far below white tin, the metal (against the real difference in Mehl et al., arXiv:2010.07168). So a metal's formation energy can be about 0.1 eV too high for each Sn atom, as our fit to measured intermetallics also finds, with a wide scatter. That changes its energy above the hull only where elemental Sn is a competing phase."], "values": {"mean_charges_e": {"Zn": 0.11, "Ga": -0.04, "Sn": 0.12}, "mean_basin_volumes_Å3": {"Zn": 15.0, "Ga": 18.9, "Sn": 27.4}}, "structure": {"cell": {"a": 4.081, "c": 8.223}, "sites": [["Zn", "1a", 0, 0, 0], ["Ga", "1c", 0.5, 0.5, 0], ["Ga", "4i", 0, 0.5, 0.2409], ["Sn", "1d", 0.5, 0.5, 0.5]], "relaxed_in": "r²SCAN", "starting_structure": "a calculated one from the Alexandria database"}, "ground_state": {"method": "r²SCAN", "program": "our DFT code", "energy_above_hull_meV_per_atom": 140, "magnetic_order": "none"}, "run_times": {"this_property": ["Our DFT code, r²SCAN single point with Bader charges (7 atoms, 648 k-points): 16 s on 4 vCPUs (AMD EPYC)."]}}